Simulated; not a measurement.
{"formula": "NaHgF3", "space_group": "P2_13", "property": "refractive index and optical absorption", "method": {"name": "r²SCAN by independent particles, moved to HSE06's gap, without excitons, local fields, phonons or spin–orbit coupling", "program": "dft", "known_error": "In our tests on 54 crystals with direct gaps over 1.2 eV, it missed the refractive index measured below the gap by 3% on average, while Abbe numbers were about a quarter too high, and absorption near the edge was often only half the measured."}, "notes": ["If p, d or f levels of Hg form a band edge, spin–orbit coupling mixes them, which can brighten a weak or forbidden transition, though not one that parity forbids.", "The onsets share the error of HSE06's gap. In our tests on 150 semiconductors to which it gave 1 to 4 eV, HSE06 missed the measured gap by 0.3 eV on average, and was up to about 1 eV too narrow in ionic ones.", "Coordinates of k are in the reciprocal axes of the conventional cell.", "The remaining notes are on the crystal's structure and ground state.", "The gap of a halide in r²SCAN is typically 25 to 35% too narrow, by our tests.", "With spin–orbit coupling a gap in r²SCAN is usually too narrow, so it needn't be nearer the real one than the gap without."], "caution": "Some of these results are doubtful; see the notes after them.", "values": {"refractive_index_at_long_wavelengths": 1.58, "electronic_permittivity": 2.51, "refractive_index_at_589_nm": 1.61, "abbe_number": 30, "onset_of_direct_absorption_at_1_per_μm_eV": 4.48, "onset_above_band_gap_eV": 1.28, "onset_of_direct_absorption_at_10_per_μm_eV": 5.13, "direct_absorption_at_589_nm_per_μm": 0, "efficiency_of_an_ideal_solar_cell_0.5_μm_thick_by_direct_absorption_percent": 0.4}, "structure": {"cell": {"a": 6.731}, "sites": [["Na", "4a", 0.3655, 0.3655, 0.3655], ["Hg", "4a", 0.0885, 0.0885, 0.0885], ["F", "12b", 0.0284, 0.2679, 0.3744]], "relaxed_in": "r²SCAN", "starting_structure": "a calculated one from the Alexandria database"}, "ground_state": {"method": "r²SCAN", "program": "dft", "energy_above_hull_meV_per_atom": 20, "magnetic_order": "none"}, "notes_on_the_results": {"notes": ["Every transition is moved up by 1.30 eV, which makes the least direct gap 3.49 eV, as in HSE06. The band gap in HSE06 is 3.20 eV, and without phonons nothing is absorbed between the two.", "The transition across r²SCAN's least direct gap, at a point near k = (0.06, 0.06, 0.06), is weak: its Kane energy 2|p|²/m is 0.02 eV, as a mean over polarisations. The first transition at that point whose mean Kane energy is 1 eV or more lies 1.54 eV higher.", "Direct absorption that is under 1 per μm, but can still matter in a thick piece, begins at the least direct gap of 3.49 eV.", "Up to 10 eV, the mean ε₂, smoothed by 0.1 eV, has peaks of 2.1 at 6.3 eV, 1.4 at 7.7 eV and 1.0 at 9.3 eV.", "Spin–orbit coupling, which is left out, narrows the least direct gap by 0.14 eV, and may move the onsets by as much.", "The remaining notes are on the crystal's structure and ground state.", "Another structure of this formula, one built by analogy with a form of NaCdF₃, in space group R3c, lies 7 meV per atom below the crystal."]}, "run_times": {"this_property": ["HSE06 single point with band energies (20 atoms, 32 k-points, bands at 1 k-point): 38 s on 16 vCPUs (Intel Xeon).", "r²SCAN single point with independent-particle optics (20 atoms, 54 k-points, 164 bands, k·p interpolation between the k-points): 1.7 min on 4 vCPUs (Intel Xeon).", "r²SCAN single point with independent-particle optics (20 atoms, 54 k-points, 1 k-point for the optics, 30 empty bands): 34 s on 4 vCPUs (Intel Xeon).", "Together these used 19 vCPU-minutes."]}}